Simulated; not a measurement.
{"formula": "Cu2HgSiTe3Se", "space_group": "Cm", "property": "point defect", "of": {"defect": "Hg vacancy"}, "method": {"name": "HSE06 supercell at one k-point, with the atoms held where r²SCAN+rVV10 left them after a search in PBEsol, and corrected for its size", "program": "VASP 6.6.1, with our DFT code for the band gap and the permittivities, and pydefect 0.10.1 for the correction", "known_error": "This sort of defect wasn't checked systematically, but donors' levels deeper than 0.1 eV were 0.3 eV from measured ones on average, and anion vacancies' 0.5 eV."}, "notes": ["At a charge of 0 or above, the vacancy's holes can bond the anions around it in many ways. So further starting structures brought those anions together, or moved one towards the empty site. The most promising new structures, if any, were also relaxed in r²SCAN+rVV10, and count where it finds them clearly lower. A still lower one isn't ruled out.", "A shallow level's depth isn't the hybrid's own, since the model takes its mass and permittivity from the study in r²SCAN.", "The remaining notes are on the crystal's structure and ground state.", "r²SCAN+rVV10 puts Cu's and Ag's filled d levels too high, so such a compound's gap is typically 0.6 to 1.1 eV too narrow, and can close.", "With spin–orbit coupling a gap in r²SCAN+rVV10 is usually too narrow, so it needn't be nearer the real one than the gap without."], "caution": "Some of these results are doubtful; see the notes after them.", "structure": {"cell": {"a": 8.51, "b": 8.543, "c": 7.121, "beta": 126.05}, "sites": [["Cu", "4b", 0, 0.2365, 0], ["Hg", "2a", 0.5011, 0, 0.4891], ["Si", "2a", 0.0069, 0, 0.4757], ["Te", "2a", 0.6368, 0, 0.2091], ["Te", "4b", 0.1328, 0.2275, 0.7585], ["Se", "2a", 0.0989, 0, 0.2275]], "relaxed_in": "r²SCAN+rVV10", "starting_structure": "a calculated one from the Open Quantum Materials Database"}, "values": {"host_band_gap_eV": 0.7, "stable_charges": [0, -1, -2], "transition_levels": [{"charges": "0/-1", "above_valence_band_eV": 0.02, "below_conduction_band_eV": 0.68, "kind": "shallow acceptor"}, {"charges": "-1/-2", "above_valence_band_eV": 0.08, "below_conduction_band_eV": 0.62, "kind": "shallow acceptor"}]}, "ground_state": {"method": "r²SCAN+rVV10", "program": "our DFT code", "energy_above_hull_meV_per_atom": 23, "magnetic_order": "none"}, "notes_on_the_results": {"notes": ["Charges from +2 to −2 were calculated, in a supercell of 48 atoms whose images lie 11.1 Å apart. There, at one mean-value k-point, away from Γ, VASP relaxed 18 defect structures with PBEsol, and then, with r²SCAN+rVV10, the best at each charge that the defect held. A relaxation stops, often at its first step in the second functional, once it is predicted to gain under 4 meV more in the first or 8 meV in the second, and that gain is counted. One that runs out of steps may have up to 50 meV left. The size correction (after Kumagai and Oba) uses a static permittivity of 12.6 to 16.6 by axis, from our DFT code's perturbation theory with r²SCAN. That functional gives this crystal a direct gap of only 0.27 eV, so the permittivity is a rough one, from a coarse k-mesh that avoids the points of high symmetry.", "VASP then ran HSE06 on two of the defect's structures and on the perfect cell, with the atoms held. Those are the states that were stable in r²SCAN or might become so, and the hybrid hasn't tested any other charge. The valence-band top is the perfect cell's highest level, moved by r²SCAN's step from its k-point to the true top, and the gap of 0.7 eV is HSE06's by our DFT code. Spin–orbit coupling is left out, and may narrow that gap by up to a few tenths of an eV.", "As the Fermi level rises through the gap, the defect's charge goes from 0 to −1, then −2. (0/−1) is shallow: no deeper state of its hole was found, and a hydrogen-like model with a calculated band mass of 0.34 free-electron masses binds it by roughly 0.021 eV. (−1/−2) is shallow: no deeper state of its hole was found, and a hydrogen-like model with a calculated band mass of 0.34 free-electron masses binds it by roughly 0.084 eV. No positive state was found to be stable in the gap.", "Counting from the valence-band top, the study from r²SCAN+rVV10's energies, in the same gap, has (0/−1) shallow, about 0.021 eV from the valence-band top by a hydrogen-like model; (−1/−2) shallow, about 0.084 eV from the valence-band top by a hydrogen-like model.", "At a charge of −2, its nearest Se (at first 2.77 Å away) moves about 0.1 Å inwards, and its 3 nearest Te (at first 2.80 to 2.83 Å away) move about 0.3 Å inwards.", "In HSE06 some of the charge is in a band at a charge of −1, so that state is left out.", "These further numbers aren't settled. A state at a charge of −1 isn't counted, since some of the charge is in a band. If it is counted, then by HSE06's own states, at −1 and −2, (−1/−2) lies 0.26 eV above the valence-band top. The energy of so spread a hole depends on the cell. At its one k-point, the perfect crystal's highest filled level lies 0.21 eV below the valence-band top, and the hole gains up to 0.10 eV by exchange with itself."]}, "run_times": {"this_property": ["Our DFT code, r²SCAN single point, 2 runs (8 atoms): 12 s (48 k-points) and 28 s (200 k-points) on 4 vCPUs (AMD EPYC).", "Our DFT code, r²SCAN single point with band energies (8 atoms, 5×5×5 k-mesh, bands at 172 k-points): 15 s on 16 vCPUs (AMD EPYC).", "Our DFT code, r²SCAN single point with band energies, 3 runs (8 atoms): from 11 s (100 k-points, bands at 4 k-points) to 20 s (5×5×5 k-mesh, bands at 5 k-points) on 4 vCPUs, summing to 51 s.", "Our DFT code, HSE06 single point with band energies, 2 runs (8 atoms, 75 k-points): 2.1 min (bands at 2 k-points) and 2.1 min (bands at 5 k-points) on 16 vCPUs (AMD EPYC).", "Our DFT code, HSE06 single point (8 atoms, 75 k-points): 81 s on 16 vCPUs (AMD EPYC).", "Our DFT code, r²SCAN DFPT permittivity and Born charges with their ground state (8 atoms, 45 k-points): 13 min on 4 vCPUs (Intel Xeon 6975P-C).", "Our DFT code, r²SCAN DFPT Γ-point phonons with their ground state (8 atoms, 45 k-points): 39 min on 4 vCPUs (AMD EPYC 9R45).", "pydefect, finite-size charge corrections, 13 runs: 2 to 3 s each on 4 vCPUs, summing to 37 s.", "Its runs, timed or not, include those on the perfect crystal, and the semilocal search for the defect's structures."]}}